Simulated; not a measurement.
{"formula": "Y2Ag15Zn2", "space_group": "R-3m", "property": "orbital make-up of the electronic states", "method": {"name": "r²SCAN, with Löwdin's projections of the states", "program": "our DFT code", "known_error": "In our tests on 61 crystals, our DFT code and VASP agreed within 0.05 eV on a centre and 1 point on a share nine times in ten, but another choice of orbitals often changes a share by 10 to 60% of itself, and typically moves a centre by 0.1 eV, or by 0.3 for an early metal's d and 0.7 for a metal's p."}, "notes": ["Our DFT code projects the states on free atoms' orbitals, made orthogonal by Löwdin's method, and our own script averages over energy, so counts and shares are approximate.", "A shell's centre is the mean energy of the middle 80% of its filled states, over all its element's atoms, and its marks are the means around their 10% and 90% points. Its count includes its share of the bonds, so a formally empty shell has one too.", "In our tests against measurement (in arXiv:1505.05245 and arXiv:2007.11150), r²SCAN put the d states of Zn and Cd 1.6 to 3.2 eV too high.", "Energies are from the Fermi level, and states are counted down to −12 eV, or −17 for Y 4d and Zn 3d. A shell may have gaps between its marks, so its centre is a mean and needn't be a level. Weight in a distant band can pull a mark far out, and the centre too.", "Densities of states are of both spins, and are converged to about 5%, except beside narrow peaks and in dips. Those at the Fermi level are averaged over about 0.1 eV, so beside a steep edge they take in its tail.", "The d shell of Y is wide enough to take in part of the neighbours' states, so its weight in the filled states and at the Fermi level can be too high."], "caution": "Some of these results are doubtful; see the notes after them.", "structure": {"cell": {"a": 9.44, "c": 14.065}, "sites": [["Y", "6c", 0, 0, 0.3451], ["Ag", "9d", 0.5, 0, 0.5], ["Ag", "18f", 0.3033, 0, 0], ["Ag", "18h", 0.1644, 0.8356, 0.4841], ["Zn", "6c", 0, 0, 0.0989]], "relaxed_in": "r²SCAN", "starting_structure": "a guess, made by putting other elements into a known structure and scaling its cell"}, "values": {"filled_shells": {"Y 4d": {"electrons_per_atom": 1.9, "centre_eV": -2.2, "lower_mark_eV": -5.7, "upper_mark_eV": -0.2}, "Ag 4d": {"electrons_per_atom": 9.9, "centre_eV": -4.94, "lower_mark_eV": -6.3, "upper_mark_eV": -3.6}, "Zn 3d": {"electrons_per_atom": 10.0, "centre_eV": -7.48, "lower_mark_eV": -7.6, "upper_mark_eV": -7.1}}, "states_at_the_fermi_level_per_eV_per_atom": 0.47, "mean_states_per_eV_per_atom_in_ranges_from_the_fermi_level": {"−1.5 to 0 eV": 0.32, "−0.3 to 0 eV": 0.41, "0 to 0.3 eV": 0.54, "0 to 1.5 eV": 0.46}, "shares_at_the_fermi_level_percent": {"Y 4d": 33, "Ag 4d": 10, "the rest": 57}, "states_at_the_fermi_level_per_eV_per_atom_of_its_element": {"Y 4d": 1.47, "Ag 4d": 0.059, "Zn 3d": 0.004}}, "ground_state": {"method": "r²SCAN", "program": "our DFT code", "energy_above_hull_meV_per_atom": 107, "magnetic_order": "none"}, "notes_on_the_results": {"notes": ["Within 1.5 eV of the Fermi level the density of states, per eV and atom and averaged over about 0.1 eV, is highest (0.55) at +0.20 eV. Within 1.5 eV of the Fermi level it is lowest (0.27) at −1.00 eV.", "The rest of the states lies in shells that aren't named, such as most elements' outer s, or in no orbital, as between the atoms. At the Fermi level it is so large that the named shells are a poor description. Most metals' empty p shells aren't projected on, so their neighbours' counts and shares take in part of that weight."]}, "run_times": {"this_property": ["Our DFT code, r²SCAN single point with density of states (19 atoms, 5×5×5 k-mesh, 10×10×10 k-mesh for the density of states): 80 s on 16 vCPUs (Intel Xeon)."]}}